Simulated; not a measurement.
{"formula": "Na2TlGaBr4", "space_group": "P2/m", "property": "relaxed structure and formation energy", "method": {"name": "r²SCAN+rVV10", "program": "our DFT code"}, "notes": ["A learned potential took the relaxation's first steps, and DFT finished it. No distortion of lower symmetry was looked for, except any that an order of spins or orbitals brings, so the crystal may be unstable against one.", "The values with spin–orbit coupling rest on a further run, with no atom moved. All the others leave it out. In our tests on six compounds, our DFT code and VASP differed by 0.01 eV per atom on average in the coupling's effect on the formation energy.", "The hull is built from a list of measured and predicted phases of these elements, in the same method. Most of those were relaxed by a learned potential and then loosely by DFT, which in a few left the potential's cell as it was.", "Without spin–orbit coupling, which lowers free atoms of Tl, Pb, Bi and Po, the cohesive energy is too high.", "A label such as Na1 counts that element's sites, in the structure's order.", "The formation energy is relative to bcc Na, hcp Tl, α-Ga and solid Br₂.", "Our list of phases has no other structure of this formula, so none was compared.", "Without spin–orbit coupling, the gap in r²SCAN+rVV10 of a halide of Tl or Pb is typically about 10% too narrow.", "With spin–orbit coupling a gap in r²SCAN+rVV10 is usually too narrow, so it needn't be nearer the real one than the gap without."], "structure": {"cell": {"a": 7.442, "b": 4.286, "c": 7.767, "beta": 108.56}, "sites": [["Na", "1a", 0, 0, 0], ["Na", "1e", 0.5, 0.5, 0], ["Tl", "1f", 0, 0.5, 0.5], ["Ga", "1g", 0.5, 0, 0.5], ["Br", "2m", 0.2682, 0, 0.7806], ["Br", "2n", 0.2506, 0.5, 0.2265]], "relaxed_in": "r²SCAN+rVV10", "before_relaxation": {"source": "a calculated one from the Alexandria database", "space_group": "P2/m", "cell": {"a": 7.657, "b": 4.414, "c": 7.821, "beta": 108.99}, "sites": [["Na", "1a", 0, 0, 0], ["Na", "1e", 0.5, 0.5, 0], ["Tl", "1f", 0, 0.5, 0.5], ["Ga", "1g", 0.5, 0, 0.5], ["Br", "2m", 0.2684, 0, 0.7779], ["Br", "2n", 0.2511, 0.5, 0.2286]]}}, "values": {"formation_energy_eV_per_atom": -1.229, "energy_above_hull_meV_per_atom": 84, "cohesive_energy_eV_per_atom": 2.93, "band_gap_eV": 2.98, "gap_is_direct": false, "least_direct_gap_eV": 3.18, "density_g_per_cm3": 4.52, "volume_Å3_per_atom": 29.36, "magnetic_order": "none", "formation_energy_with_spin_orbit_eV_per_atom": -1.205, "band_gap_with_spin_orbit_eV": 2.8, "least_direct_gap_with_spin_orbit_eV": 3.08, "dimensions_of_bonding": 3, "is_polar": false, "nearest_neighbours_Å": {"Na–Br": 2.93, "Ga–Br": 3.17, "Tl–Br": 3.24}, "neighbours": {"Na1": "6 Br at 3.01 Å [NaBr₆ octahedron, angles 86 to 94°]", "Na2": "6 Br (4 at 2.93 and 2 at 2.94 Å) [NaBr₆ octahedron, angles 86 to 94°]", "Tl": "6 Br (2 at 3.24 and 4 at 3.25 Å) [TlBr₆ octahedron, angles 83 to 97°]", "Ga": "6 Br (4 at 3.17 and 2 at 3.18 Å) [GaBr₆ octahedron, angles 83 to 97°]", "Br1": "3 Na (2 at 2.93 and 1 at 3.01 Å), 1 Ga at 3.18 Å and 2 Tl at 3.25 Å", "Br2": "3 Na (1 at 2.94 and 2 at 3.01 Å), 2 Ga at 3.17 Å and 1 Tl at 3.24 Å"}, "lowest_mixture_of_other_formulas": [{"formula": "NaBr", "space_group": "Fm-3m", "share_of_atoms": 0.5, "formation_energy_eV_per_atom": -1.8, "structure_is_from": "the Materials Project"}, {"formula": "TlGaBr3", "space_group": "P2_1/c", "share_of_atoms": 0.312, "formation_energy_eV_per_atom": -0.938, "structure_is_from": "Alexandria"}, {"formula": "TlBr", "space_group": "Pm-3m", "share_of_atoms": 0.125, "formation_energy_eV_per_atom": -0.954, "structure_is_from": "the Materials Project"}, {"formula": "Ga", "share_of_atoms": 0.062}], "energy_above_that_mixture_meV_per_atom": 84}, "notes_on_the_results": {"notes": ["Through its 6 Br, Na1 shares edges with 6 Na, 4 Tl and 2 Ga, and corners with 6 Ga. Through its 6 Br, Na2 shares edges with 6 Na, 2 Tl and 4 Ga, and corners with 6 Tl. Through its 6 Br, Tl shares edges with 6 Na, 2 Tl and 4 Ga, and corners with 6 Na. Through its 6 Br, Ga shares edges with 6 Na, 4 Tl and 2 Ga, and corners with 6 Na.", "No moments survive from a start with parallel spins.", "The band gap is indirect, from the zone-boundary point k = (0, 0, 0.5) to the zone-boundary point k = (0.5, 0.5, −0.5). The least direct gap lies at the zone-boundary point k = (0, 0, 0.5). Here k is in the reciprocal axes of the conventional cell."], "on_the_method": {"known_error": "On compounds with a large volume per atom in our tests, it missed measured formation enthalpies by 0.06 eV per atom and volumes by 1.7% on average. Its competing phases and elements may have used any of our builds. Put on one zero, their energies agreed within 0.13 meV per atom in nine of ten, but about one magnetic run in fifty ended in another state."}}, "run_times": {"relaxation_and_ground_state": ["The learned potential PET-MAD, first guess at the structure, which DFT may not use (8 atoms): 11 s on 4 vCPUs (AMD EPYC).", "Our DFT code, r²SCAN+rVV10 single point, 2 runs (8 atoms): 6 s (36 k-points, spin-polarised) and 11 s (32 k-points) on 4 vCPUs.", "Our DFT code, r²SCAN+rVV10 relaxation (8 atoms, 36 k-points, 5 steps): 12 s on 4 vCPUs (Intel Xeon).", "Our DFT code, r²SCAN+rVV10 relaxation (8 atoms, 168 k-points, 3 steps): 11 s on 16 vCPUs (Intel Xeon).", "Our DFT code, r²SCAN+rVV10 single point with band energies (8 atoms, 48 k-points, bands at 109 k-points): 9 s on 16 vCPUs (Intel Xeon).", "Our DFT code, r²SCAN+rVV10 single point with band energies (8 atoms, 48 k-points, bands at 52 k-points): 20 s on 4 vCPUs (Intel Xeon).", "Our DFT code, r²SCAN+rVV10+SOC single point with band energies, 2 runs (8 atoms, 32 k-points): 6 s (with a search for the band edges over many further k-points) and 9 s (bands at 12 k-points) on 16 vCPUs (Intel Xeon).", "Together these used 13 vCPU-minutes."]}}